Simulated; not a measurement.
{"formula": "Ta4Ru5Ga", "space_group": "P4/mmm", "property": "Mössbauer parameters", "of": {"nucleus": "99Ru"}, "method": {"name": "r²SCAN", "program": "dft", "known_error": "In our tests its isomer shifts missed 11 measured ones by 0.06 mm/s on average, of a range of 1.9."}, "notes": ["The parameters are for atoms at rest. Velocities are for the γ ray of 89.4 keV. The coupling is eQVzz, for the excited level's tabulated quadrupole moment Q of +231 mb (Stone, IAEA, INDC(NDS)-0833, 2021). A site's number counts its element's sites in the structure's order.", "The hyperfine field rests on the calculated magnetic order, leaves out its orbital and dipolar parts, which can be as large, and isn't given as a value. In our tests on two oxides, with parallel spins, it was 0.9 and 2.9 times the measured one.", "The isomer shift is against Ru metal, from the density at the nucleus by a straight line that is fitted to the measured shifts of 11 sites. Four of those are complex ions, which we calculated in salts of our own choice. We haven't compared this nucleus's calculated couplings with measured ones.", "Spin–orbit coupling is left out, which can move the gradients at and beside Ta. In our tests it moved some heavy elements' by next to nothing, and Bi's in Bi₂Se₃ by over half.", "The gradients are those of the magnetic state, whose order, uneven filling of the orbitals or slight distortion can give a site a gradient or an asymmetry that the structure's symmetry forbids."], "caution": "The crystal's structure or ground state is in some doubt; see the notes after the results.", "structure": {"cell": {"a": 3.079, "c": 16.138}, "sites": [["Ta", "2g", 0, 0, 0.1046], ["Ta", "2g", 0, 0, 0.3108], ["Ru", "1c", 0.5, 0.5, 0], ["Ru", "2h", 0.5, 0.5, 0.2126], ["Ru", "2h", 0.5, 0.5, 0.4067], ["Ga", "1b", 0, 0, 0.5]], "relaxed_in": "r²SCAN", "starting_structure": "a calculated one from the Alexandria database"}, "values": {"sites": {"Ru1": {"isomer_shift_mm_per_s": 0.0, "quadrupole_coupling_mm_per_s": 0.21, "Vzz_1e21_V_per_m2": 2.74, "asymmetry": 0, "Vzz_axis": "along c", "contact_hyperfine_field_T": null}, "Ru2": {"isomer_shift_mm_per_s": 0.0, "quadrupole_coupling_mm_per_s": -0.09, "Vzz_1e21_V_per_m2": -1.22, "asymmetry": 0, "Vzz_axis": "along c", "contact_hyperfine_field_T": null}, "Ru3": {"isomer_shift_mm_per_s": -0.3, "quadrupole_coupling_mm_per_s": -0.33, "Vzz_1e21_V_per_m2": -4.23, "asymmetry": 0, "Vzz_axis": "along c", "contact_hyperfine_field_T": null}}, "mean_isomer_shift_mm_per_s": -0.12}, "ground_state": {"method": "r²SCAN", "program": "dft", "energy_above_hull_meV_per_atom": 89, "magnetic_order": "ferromagnetic", "kind_of_order_is_decided_in_this_method": false}, "notes_on_the_results": {"notes": ["At Ru1 the calculation gives a contact hyperfine field of +4.4 T, counted as positive along the crystal's net spin moment.", "At Ru2 the calculation gives a contact hyperfine field of +1.8 T, counted as positive along the crystal's net spin moment.", "At Ru3 the calculation gives a contact hyperfine field of +5.1 T, counted as positive along the crystal's net spin moment.", "By Löwdin's projections, Ru1's d orbitals hold 7.33 electrons, and dxy + dx²−y² − (dxz + dyz)/2 − dz² is −0.06, with z along the axis of Vzz; Ru2's d orbitals hold 7.32 electrons, and dxy + dx²−y² − (dxz + dyz)/2 − dz² is −0.05, with z along the axis of Vzz; Ru3's d orbitals hold 7.44 electrons, and dxy + dx²−y² − (dxz + dyz)/2 − dz² is −0.06, with z along the axis of Vzz. These counts move charge from anions to cations, so they compare only between sites with like neighbours, and to about 0.03 electron. A positive imbalance makes Vzz more positive, but uneven p orbitals, which aren't counted, often outweigh it.", "The remaining notes are on the crystal's structure and ground state.", "The magnetic order is undecided, since the lowest states are too close to rank with confidence. DFT often gives a metal weak moments that the real one lacks, so this one's may not be real."]}, "run_times": {"this_property": ["r²SCAN single point with electric field gradients, 2 runs (10 atoms, spin-polarised): 40 s (1,350 k-points) and 65 s (2,646 k-points) on 16 vCPUs (AMD EPYC).", "r²SCAN single point (10 atoms, 576 k-points, spin-polarised): 93 s on 4 vCPUs (AMD EPYC).", "Together these used 34 vCPU-minutes."]}}